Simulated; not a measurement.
{"formula": "YZn3Al", "space_group": "I4mm", "property": "relaxed structure and formation energy", "method": {"name": "r²SCAN", "program": "dft", "known_error": "On alloys and other crystals with few anions or none in our tests, it missed measured formation enthalpies by 0.05 eV per atom and volumes by 1.5% on average. Its competing phases and elements may have used any of our builds. Put on one zero, their energies agreed within 0.13 meV per atom in nine of ten, but about one magnetic run in fifty ended in another state."}, "notes": ["A learned potential took the relaxation's first steps, and DFT finished it. No distortion of lower symmetry was looked for, except any that an order of spins or orbitals brings, so the crystal may be unstable against one.", "The hull is built from a list of measured and predicted phases of these elements, in the same method. Most of those were relaxed by a learned potential and then loosely by DFT, which in a few left the potential's cell as it was.", "In our tests the cohesive energies of 22 transition metals missed by 0.4 eV per atom on average, and a compound carries its elements' errors in proportion.", "The states at the Fermi level are averaged over about 0.1 eV.", "A label such as Zn1 counts that element's sites, in the structure's order.", "The formation energy is relative to hcp Y (ferromagnetic in r²SCAN, unlike the real metal; the moments lower that metal by about 40 meV per Y atom), hcp Zn and fcc Al.", "Our list of phases has no other structure of this formula, so none was compared."], "structure": {"cell": {"a": 4.155, "c": 10.46}, "sites": [["Y", "2a", 0, 0, 0], ["Zn", "2a", 0, 0, 0.3852], ["Zn", "4b", 0, 0.5, 0.2539], ["Al", "2a", 0, 0, 0.6167]], "relaxed_in": "r²SCAN", "before_relaxation": {"source": "a calculated one from the Alexandria database", "space_group": "I4mm", "cell": {"a": 4.216, "c": 10.442}, "sites": [["Y", "2a", 0, 0, 0], ["Zn", "2a", 0, 0, 0.3835], ["Zn", "4b", 0, 0.5, 0.2524], ["Al", "2a", 0, 0, 0.616]]}}, "values": {"formation_energy_eV_per_atom": -0.389, "energy_above_hull_meV_per_atom": 29, "cohesive_energy_eV_per_atom": 2.81, "band_gap_eV": 0.0, "states_at_fermi_level_per_eV_per_atom": 0.33, "unenhanced_sommerfeld_coefficient_mJ_per_K2_per_mol_of_atoms": 0.78, "density_g_per_cm3": 5.74, "volume_Å3_per_atom": 18.06, "magnetic_order": "none", "dimensions_of_bonding": 3, "is_polar": true, "nearest_neighbours_Å": {"Zn–Al": 2.42, "Zn–Zn": 2.49, "Y–Zn": 3.17}, "neighbours": {"Y": "12 Zn (4 at 3.17, 4 at 3.31 and 4 at 3.37 Å) and 4 Al at 3.18 Å", "Zn1": "1 Al at 2.42 Å, 4 Zn at 2.49 Å and 4 Y at 3.17 Å", "Zn2": "6 Zn (2 at 2.49 and 4 at 2.94 Å), 2 Al at 2.52 Å and 4 Y (2 at 3.31 and 2 at 3.37 Å) [distorted cuboctahedron]", "Al": "5 Zn (1 at 2.42 and 4 at 2.52 Å) and 4 Y at 3.18 Å"}, "lowest_mixture_of_other_formulas": [{"formula": "YZn2Al2", "space_group": "I4/mmm", "share_of_atoms": 0.5, "formation_energy_eV_per_atom": -0.467, "structure_is_by_analogy": true}, {"formula": "Y3Zn11", "space_group": "Immm", "share_of_atoms": 0.35, "formation_energy_eV_per_atom": -0.381, "structure_is_from": "the Materials Project"}, {"formula": "YZn5", "space_group": "P6/mmm", "share_of_atoms": 0.15, "formation_energy_eV_per_atom": -0.345, "structure_is_from": "the Materials Project"}], "energy_above_that_mixture_meV_per_atom": 29}, "notes_on_the_results": {"notes": ["No lower state came from starting with parallel or opposed spins."]}, "run_times": {"relaxation_and_ground_state": ["The learned potential PET-MAD, first guess at the structure, which DFT may not use (5 atoms): 11 s on 4 vCPUs (AMD EPYC).", "r²SCAN single point, 10 runs: from 6 s (5 atoms, 392 k-points, light settings) to 19 s (10 atoms, 200 k-points, spin-polarised, light settings) on 4 vCPUs (AMD EPYC), summing to 1.8 min.", "r²SCAN single point (10 atoms, 288 k-points, spin-polarised, light settings): 10 s on 16 vCPUs (AMD EPYC).", "r²SCAN relaxation, 2 runs (5 atoms, 5 steps): 11 s (512 k-points) and 20 s (972 k-points) on 4 vCPUs (AMD EPYC).", "r²SCAN single point with band energies (5 atoms, 512 k-points, bands at 210 k-points): 13 s on 4 vCPUs (AMD EPYC).", "Together these used 13 vCPU-minutes."]}}